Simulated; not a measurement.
{"formula": "La3BO3N2", "space_group": "Pnma", "property": "point defect", "of": {"defect": "F on O's site", "site": ["O", "4c", 0.4668, 0.25, 0.1102]}, "method": {"name": "HSE06 supercell at one k-point, with the atoms held where r²SCAN left them after a search in PBEsol, and corrected for its size", "program": "VASP 6.6.1, with our DFT code for the band gap and the permittivities, and pydefect 0.10.1 for the correction"}, "notes": ["Charges from +1 to −1 were calculated, in a supercell of 108 atoms whose images lie 11.0 Å apart. There, at one mean-value k-point, away from Γ, VASP relaxed twelve defect structures with PBEsol, and then, with r²SCAN, the best at each charge that the defect held. A relaxation stops, often at its first step in the second functional, once it is predicted to gain under 4 meV more in the first or 8 meV in the second, and that gain is counted. One that runs out of steps may have up to 50 meV left. The size correction (after Kumagai and Oba) uses a static permittivity of 23 to 28 by axis. Of three sites it is on the one that is lowest at a charge of +1, by 0.02 and 0.71 eV in PBEsol. Its other charges were started only there, and on another site its levels may differ.", "Only the nearest neighbours are listed, so longer bonds may be left out.", "A shallow level's depth isn't the hybrid's own, since the model takes its mass and permittivity from the study in r²SCAN.", "The remaining notes are on the crystal's structure and ground state.", "The gap in r²SCAN is typically 20 to 30% too narrow, by our tests."], "caution": "Some of these results are doubtful; see the notes after them.", "values": {"host_band_gap_eV": 2.15, "stable_charges": [1, 0], "transition_levels": [{"charges": "+1/0", "above_valence_band_eV": 2.13, "below_conduction_band_eV": 0.01, "kind": "shallow donor"}]}, "structure": {"cell": {"a": 12.721, "b": 3.706, "c": 11.029}, "sites": [["La", "4c", 0.1146, 0.25, 0.1101], ["La", "4c", 0.1275, 0.25, 0.7253], ["La", "4c", 0.3844, 0.25, 0.9172], ["B", "4c", 0.2902, 0.25, 0.4181], ["O", "4c", 0.4032, 0.25, 0.4211], ["O", "4c", 0.4464, 0.25, 0.7102], ["O", "4c", 0.4668, 0.25, 0.1102], ["N", "4c", 0.2329, 0.25, 0.5319], ["N", "4c", 0.2384, 0.25, 0.3002]], "relaxed_in": "r²SCAN", "starting_structure": "a calculated one from the Materials Project"}, "ground_state": {"method": "r²SCAN", "program": "our DFT code", "energy_above_hull_meV_per_atom": 7, "magnetic_order": "none"}, "notes_on_the_results": {"notes": ["VASP then ran HSE06 on two of the defect's structures and on the perfect cell, with the atoms held. Those are the states that were stable in r²SCAN or might become so, and the hybrid hasn't tested any other charge. The valence-band top is the perfect cell's highest level, moved by r²SCAN's step from its k-point to the true top, and the gap of 2.1 eV is HSE06's by our DFT code.", "As the Fermi level rises through the gap, the defect's charge goes from +1 to 0. (+1/0) is shallow: no deeper state of its electron was found, and a hydrogen-like model with a calculated band mass of 0.65 free-electron masses binds it by roughly 0.015 eV. No negative state was found to be stable in the gap.", "Counting from the valence-band top, the study from r²SCAN's energies, in the same gap, has (+1/0) shallow, about 0.015 eV from the conduction-band bottom by a hydrogen-like model.", "At a charge of +1, it has 5 La at 2.49 to 2.71 Å and 2 O at 2.84 Å, where O had 5 La at 2.37 to 2.67 Å and 2 O at 2.93 Å.", "In HSE06 some of the charge is in a band at a charge of 0, so that state is left out.", "Much of the conduction-band bottom lies on La, whose 4f levels r²SCAN misplaces, so the defect's levels are less sure than usual. At a charge of −1 the extra electrons spread widely from each of the search's usual starting structures that settled in PBEsol, whose conduction band lies too low. So four distorted starting structures were relaxed again at a k-point where that band lies 0.65 eV higher. None gave a settled structure with those electrons localised in the gap. A DX centre isn't ruled out.", "These further numbers aren't settled. A state at a charge of 0 isn't counted, since some of the charge is in a band. If it is counted, then by HSE06's own states, at +1 and 0, (+1/0) lies 0.18 eV inside the conduction band. The energy of so spread an electron depends on the cell. At its one k-point, the perfect crystal's lowest empty level lies 0.34 eV above the conduction-band bottom, and the electron gains up to 0.08 eV by exchange with itself."], "on_the_method": {"known_error": "Twenty donors' levels were 0.13 eV from measured ones on average, but the eight deeper than 0.1 eV were 0.3 off and the worst 1.2."}}, "run_times": {"this_property": ["Our DFT code, r²SCAN single point (36 atoms, 20 k-points): 28 s on 4 vCPUs (AMD EPYC).", "Our DFT code, HSE06 single point (36 atoms, 32 k-points): 4.6 min on 32 vCPUs (AMD EPYC).", "Our DFT code, r²SCAN single point with band energies (36 atoms, 48 k-points, bands at 4 k-points): 15 s on 16 vCPUs (AMD EPYC).", "Our DFT code, r²SCAN DFPT Γ-point phonons, permittivity and Born charges with their ground state (36 atoms, 60 k-points, further k-points of its own for the field's response): 5.7 min on 16 vCPUs (AMD EPYC).", "pydefect, finite-size charge corrections, 12 runs: 2 to 4 s each on 4 vCPUs, summing to 35 s.", "Its runs, timed or not, include those on the perfect crystal, and the semilocal search for the defect's structures."]}}